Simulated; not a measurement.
{"formula": "Rb2Bi(IO3)5", "space_group": "Aem2", "property": "elastic stiffness", "method": {"name": "r²SCAN, from the stresses under strains of about 1% with the atoms relaxed, at 0 K", "program": "dft", "known_error": "In our tests of r²SCAN on semiconductors and insulators without moments, the bulk modulus was typically 6% from the measured one (167 crystals), and the shear modulus 4%, mostly too high (57)."}, "notes": ["The constants are the independent ones, in Voigt's notation, with x along a and y in the plane of a and b.", "The first three moduli are a polycrystal's, as Hill's means of Reuss's and Voigt's bounds, and they give the sound speeds and the Debye temperature. The hydrostatic bulk modulus is a single crystal's, in the limit of zero pressure. The minimum conductivity is Cahill's estimate of what vibrations alone would carry in the same solid fully disordered, at high temperature, and isn't the crystal's.", "An elastically stable crystal can still have unstable vibrations.", "The values leave out spin–orbit coupling.", "The remaining notes are on the crystal's structure and ground state.", "With spin–orbit coupling a gap in r²SCAN is usually too narrow, so it needn't be nearer the real one than the gap without."], "caution": "The crystal's structure or ground state is in some doubt; see the notes after the results.", "structure": {"cell": {"a": 8.251, "b": 23.518, "c": 8.299}, "sites": [["Rb", "4a", 0, 0, 0], ["Rb", "4c", 0.4777, 0.25, 0.0111], ["Bi", "4b", 0.5, 0, 0.4098], ["I", "4c", 0.0565, 0.25, 0.4608], ["I", "8d", 0.2394, 0.134, 0.7696], ["I", "8d", 0.2708, 0.1065, 0.2589], ["O", "4c", 0.0984, 0.25, 0.677], ["O", "8d", 0.0658, 0.0813, 0.2434], ["O", "8d", 0.1868, 0.1647, 0.9635], ["O", "8d", 0.1947, 0.1929, 0.4072], ["O", "8d", 0.2832, 0.0619, 0.8388], ["O", "8d", 0.3141, 0.0816, 0.464], ["O", "8d", 0.3788, 0.0425, 0.1773], ["O", "8d", 0.4416, 0.1632, 0.7517]], "relaxed_in": "r²SCAN", "starting_structure": "a measured one from the Crystallography Open Database"}, "values": {"bulk_modulus_GPa": 28.7, "shear_modulus_GPa": 15.2, "young_modulus_GPa": 38.8, "poisson_ratio": 0.27, "elastically_stable": true, "elastic_constants_GPa": {"C11": 52.9, "C12": 24.0, "C13": 6.2, "C22": 64.2, "C23": 20.9, "C33": 48.4, "C44": 19.0, "C55": 6.0, "C66": 22.4}, "density_g_per_cm3": 5.17, "hydrostatic_bulk_modulus_GPa": 27.6, "bulk_modulus_bounds_GPa": [27.6, 29.7], "shear_modulus_bounds_GPa": [13.3, 17.1], "universal_anisotropy_index": 1.5, "bulk_over_shear_modulus": 1.89, "young_moduli_along_x_y_z_GPa": [43.9, 46.4, 41.5], "linear_compressibilities_along_x_y_z_per_TPa": [14.9, 4.55, 16.8], "longitudinal_sound_speed_km_per_s": 3.08, "transverse_sound_speed_km_per_s": 1.71, "mean_sound_speed_km_per_s": 1.91, "debye_temperature_K": 219, "minimum_lattice_thermal_conductivity_W_per_m_K": 0.54}, "ground_state": {"method": "r²SCAN", "program": "dft", "energy_above_hull_meV_per_atom": 0, "magnetic_order": "none"}, "notes_on_the_results": {"notes": ["The remaining notes are on the crystal's structure and ground state.", "The ground state's band edges weren't searched for again with spin–orbit coupling, so its gap with that may be too wide.", "Without spin–orbit coupling, a wide gap in r²SCAN of an oxide of Bi is typically within about 10% of the measured edge of absorption."]}, "run_times": {"this_property": ["r²SCAN relaxation in a fixed cell for the elastic constants, 7 runs (46 atoms, 24 k-points): from 90 s (8 steps) to 3.4 min (10 steps) on 16 vCPUs (Intel Xeon), summing to 16 min."]}}